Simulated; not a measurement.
{"formula": "NH4N2SO2F5", "space_group": "P2_1/m", "property": "relaxed structure and formation energy", "method": {"name": "r²SCAN+rVV10", "program": "dft", "known_error": "On molecular and organic crystals with hydrogen in our tests, none with a Hubbard U, it put 14 formation energies 0.1 eV per atom below their measured enthalpies, and made volumes 5% too small, on average. Its competing phases and elements may have used any of our builds. Put on one zero, their energies agreed within 0.13 meV per atom in nine of ten, but about one magnetic run in fifty ended in another state."}, "notes": ["The hull is built from a list of measured and predicted phases of these elements, in the same method. Most of those were relaxed by a learned potential and then loosely by DFT, which in a few left the potential's cell as it was.", "The formation energy leaves out zero-point energy, which matters with so much hydrogen, and in our tests those of compounds rich in N–H bonds lay 0.06 to 0.19 eV per atom below their measured enthalpies.", "The cohesive energy is relative to free atoms, and not to free molecules.", "A label such as N1 counts that element's sites, in the structure's order.", "Our list of phases has no other structure of this formula, so none was compared.", "In a crystal of molecules, the gap in r²SCAN+rVV10 was typically 35 to 45% narrower than by G₀W₀ in our tests."], "structure": {"cell": {"a": 5.141, "b": 5.399, "c": 10.792, "beta": 100.79}, "sites": [["N", "2e", 0.0055, 0.25, 0.4075], ["N", "2e", 0.5316, 0.25, 0.6458], ["N", "2e", 0.7891, 0.25, 0.3208], ["H", "2e", 0.3368, 0.25, 0.5998], ["H", "2e", 0.6552, 0.25, 0.5806], ["H", "4f", 0.4333, 0.5942, 0.3003], ["S", "2e", 0.8184, 0.25, 0.1656], ["O", "2e", 0.2364, 0.25, 0.3885], ["O", "2e", 0.9659, 0.25, 0.5198], ["F", "2e", 0.8198, 0.25, 0.0186], ["F", "4f", 0.0391, 0.0366, 0.1791], ["F", "4f", 0.4078, 0.5417, 0.8608]], "relaxed_in": "r²SCAN+rVV10", "before_relaxation": {"source": "a measured one from the Crystallography Open Database", "space_group": "P2_1/m", "cell": {"a": 5.353, "b": 5.599, "c": 10.585, "beta": 101.06}, "sites": [["N", "2e", 0.008, 0.25, 0.4142], ["N", "2e", 0.544, 0.25, 0.6461], ["N", "2e", 0.7999, 0.25, 0.3281], ["H", "2e", 0.406, 0.25, 0.593], ["H", "2e", 0.668, 0.25, 0.607], ["H", "4f", 0.448, 0.631, 0.305], ["S", "2e", 0.817, 0.25, 0.1685], ["O", "2e", 0.231, 0.25, 0.3925], ["O", "2e", 0.9778, 0.25, 0.5293], ["F", "2e", 0.8052, 0.25, 0.0189], ["F", "4f", 0.0243, 0.0495, 0.179], ["F", "4f", 0.3959, 0.5528, 0.8549]]}}, "values": {"formation_energy_eV_per_atom": -0.921, "energy_above_hull_meV_per_atom": 381, "cohesive_energy_eV_per_atom": 3.38, "band_gap_eV": 4.29, "gap_is_direct": false, "least_direct_gap_eV": 4.35, "density_g_per_cm3": 2.32, "volume_Å3_per_atom": 9.81, "magnetic_order": "none", "dimensions_of_bonding": 0, "is_polar": false, "nearest_neighbours_Å": {"N–H": 1.02, "N–O": 1.24, "N–N": 1.31, "S–F": 1.59}, "neighbours": {"N1": "2 O at 1.24 and 1.27 Å and 1 N at 1.31 Å", "N2": "4 H (2 at 1.02 and 2 at 1.03 Å)", "N3": "1 N at 1.31 Å and 1 S at 1.71 Å (N–N–S 119°)", "H1 and H2": "1 N at 1.03 Å, facing 1 O at 1.84 to 1.94 Å (N–H···O 159 to 178°)", "H3": "1 N at 1.02 Å, facing 1 F at 2.18 Å (N–H···F 133°)", "S": "5 F (1 at 1.59 and 4 at 1.60 Å) and 1 N at 1.71 Å", "O1 and O2": "1 N at 1.24 to 1.27 Å", "F1, F2 and F3": "1 S at 1.59 to 1.60 Å"}, "lowest_mixture_of_other_formulas": [{"formula": "SO2F2", "space_group": "P4_12_12", "share_of_atoms": 0.333, "formation_energy_eV_per_atom": -1.669, "structure_is_from": "the Materials Project"}, {"formula": "NH4(HF)3F", "space_group": "R3c", "share_of_atoms": 0.267, "formation_energy_eV_per_atom": -1.365, "structure_is_from": "the Materials Project"}, {"formula": "HF", "space_group": "Cmc2_1", "share_of_atoms": 0.222, "formation_energy_eV_per_atom": -1.678, "structure_is_from": "our own calculations"}, {"formula": "N2", "space_group": "P4_2/mnm", "share_of_atoms": 0.178, "formation_energy_eV_per_atom": -0.047, "structure_is_from": "the Materials Project"}], "energy_above_that_mixture_meV_per_atom": 381}, "measured": ["Measured at 223 K: a = 5.353 Å, b = 5.599 Å, c = 10.585 Å and β = 101.06° (Inorganic Chemistry, 2000; COD 4300226). The relaxed volume is 5.5% smaller. In the measured cell, the relaxed fractional coordinates put every atom but H within 0.11 Å of its measured place, and every H within 0.40 Å. A measured place of H is often rough, above all where it was found with X-rays, which hardly see H and put it too near the atom that it is bonded to."], "notes_on_the_results": {"notes": ["DFT reaches this structure both by itself and after a learned potential has taken the relaxation's first steps. No distortion of lower symmetry was looked for, except any that an order of spins or orbitals brings, so the crystal may be unstable against one.", "Its volume ends 6% smaller than in the measured structure from which it began. The calculation leaves out thermal and zero-point expansion.", "The strongest bonds, judged by their lengths, form separate N₂SO₂F₅ and NH₄ groups, and the shortest contact between those is H–O at 1.84 Å. Between atoms other than H it is O–O at 2.77 Å.", "The formation energy is relative to N₂ molecules, H₂ molecules, orthorhombic S₈, O₂ molecules and F₂ molecules.", "No moments survive from a start with parallel spins.", "The band gap is indirect, from a point near k = (0.5, 0.3, 0) to a point near k = (0, 0.39, 0). The least direct gap lies at a point near k = (0, 0.39, 0). Here k is in the reciprocal axes of the conventional cell."]}, "run_times": {"relaxation_and_ground_state": ["r²SCAN+rVV10 single point, 2 runs (30 atoms, 36 k-points, spin-polarised): 7 to 9 s each on 16 vCPUs (AMD EPYC).", "r²SCAN+rVV10 relaxation, 4 runs (30 atoms): from 9 s (24 k-points, 6 steps) to 23 s (24 k-points, 13 steps) on 16 vCPUs (AMD EPYC), summing to 69 s.", "r²SCAN+rVV10 single point with band energies, 2 runs (30 atoms, 36 k-points): 9 s (bands at 18 k-points) and 12 s (bands at 95 k-points) on 16 vCPUs.", "Together these used 28 vCPU-minutes."]}}